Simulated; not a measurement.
{"formula": "CoFeGe2O6", "space_group": "C2/c", "property": "electric field gradients and quadrupole couplings", "method": {"name": "r²SCAN+U (U = 2.3 eV on Co and 2.5 eV on Fe)", "program": "dft", "known_error": "In our tests on 74 crystals, none a known magnet or with a U, 83 quadrupole couplings lay typically 10% from the measured ones, but small ones can be far off, and in four salts with nearly degenerate d orbitals Fe's Mössbauer splittings were mostly 1.6 to 3 times too large."}, "notes": ["The gradients are for atoms at rest. Vzz is the tensor's principal value of largest size. A coupling is the size of eQVzz/h, for the isotope's tabulated quadrupole moment Q (Stone, IAEA, INDC(NDS)-0833, 2021). A site's number counts its element's sites in the structure's order.", "The gradients are those of the magnetic state, whose order, uneven filling of the orbitals or slight distortion can give a site a gradient or an asymmetry that the structure's symmetry forbids. Where it makes a site's atoms differ, the largest is given. An NQR line leaves out the hyperfine field of that order, which would split it.", "The remaining notes are on the crystal's structure and ground state.", "In our tests on oxides, the gap in r²SCAN with a U missed measured ones by 0.5 eV on average, and was about as often too wide as too narrow.", "r²SCAN+U can choose the wrong magnetic order, or give one to a crystal that really has none."], "caution": "Some of these results are doubtful; see the notes after them.", "values": {"sites": {"Co": {"Vzz_1e21_V_per_m2": 8.43, "asymmetry": 0.8, "Vzz_axis": "along a", "isotope": "59Co", "quadrupole_coupling_size_MHz": 85.6, "highest_NQR_line_MHz": 17.1}, "Fe": {"Vzz_1e21_V_per_m2": 18.3, "asymmetry": 0.31}, "Ge": {"Vzz_1e21_V_per_m2": -10.1, "asymmetry": 0.44, "isotope": "73Ge", "quadrupole_coupling_size_MHz": 47.8, "highest_NQR_line_MHz": 7.83}, "O1": {"Vzz_1e21_V_per_m2": 10.8, "asymmetry": 0.48, "isotope": "17O", "quadrupole_coupling_size_MHz": 6.66, "highest_NQR_line_MHz": 1.92}, "O2": {"Vzz_1e21_V_per_m2": 9.47, "asymmetry": 0.26, "isotope": "17O", "quadrupole_coupling_size_MHz": 5.86, "highest_NQR_line_MHz": 1.73}, "O3": {"Vzz_1e21_V_per_m2": -11.2, "asymmetry": 0.75, "isotope": "17O", "quadrupole_coupling_size_MHz": 6.96, "highest_NQR_line_MHz": 1.92}}}, "structure": {"cell": {"a": 9.689, "b": 9.121, "c": 5.178, "beta": 100.49}, "sites": [["Co", "4e", 0, 0.2286, 0.25], ["Fe", "4e", 0, 0.5904, 0.25], ["Ge", "8f", 0.1976, 0.0937, 0.7855], ["O", "8f", 0.1156, 0.2413, 0.6168], ["O", "8f", 0.1194, 0.4071, 0.1411], ["O", "8f", 0.1393, 0.0671, 0.0937]], "relaxed_in": "r²SCAN+U (U = 2.3 eV on Co and 2.5 eV on Fe)", "starting_structure": "a calculated one from the Alexandria database"}, "ground_state": {"method": "r²SCAN+U", "program": "dft", "energy_above_hull_meV_per_atom": 14, "magnetic_order": "antiferromagnetic"}, "notes_on_the_results": {"notes": ["By Löwdin's projections, Co's d orbitals hold 7.22 electrons, and dxy + dx²−y² − (dxz + dyz)/2 − dz² is +0.27, with z along the axis of Vzz. These counts move charge from anions to cations, so they compare only between sites with like neighbours, and to about 0.03 electron. A positive imbalance makes Vzz more positive, but uneven p orbitals, which aren't counted, often outweigh it.", "Where the asymmetry is near 1, Vzz's sign and axis say little.", "The remaining notes are on the crystal's structure and ground state.", "The electrons with a U may settle in several states, and this is the lowest that a search found in this cell."]}, "run_times": {"this_property": ["r²SCAN+U single point with electric field gradients (40 atoms, 96 k-points, spin-polarised): 68 s on 16 vCPUs (AMD EPYC).", "r²SCAN+U single point (40 atoms, 96 k-points, spin-polarised): 81 s on 16 vCPUs (AMD EPYC).", "Together these used 40 vCPU-minutes."]}}